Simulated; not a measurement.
{"formula": "HfTi6Sn4", "space_group": "R-3m", "property": "a calculation that gave no result", "of": {"calculation": "magnetocrystalline anisotropy", "settings": {"functional": "r2SCAN", "self-consistent": false}}, "method": {"name": "magnetocrystalline anisotropy, for the crystal as relaxed in r²SCAN", "program": "dft"}, "notes": ["The remaining notes are on the crystal's structure and ground state.", "r²SCAN can give a metal moments that are too large, or that the real one lacks, and can choose the wrong order."], "caution": "The crystal's structure or ground state is in some doubt; see the notes after the results.", "structure": {"cell": {"a": 5.727, "c": 22.515}, "sites": [["Hf", "3a", 0, 0, 0], ["Ti", "18h", 0.1622, 0.8378, 0.439], ["Sn", "6c", 0, 0, 0.1259], ["Sn", "6c", 0, 0, 0.332]], "relaxed_in": "r²SCAN", "starting_structure": "a calculated one from the Open Quantum Materials Database"}, "ground_state": {"method": "r²SCAN", "program": "dft", "energy_above_hull_meV_per_atom": 14, "magnetic_order": "antiferromagnetic", "kind_of_order_is_decided_in_this_method": false}, "notes_on_the_results": {"notes": ["The anisotropy is not settled, since the spins' response to spin–orbit coupling could not be solved.", "The remaining notes are on the crystal's structure and ground state.", "The magnetic order is undecided, since the lowest states are too close to rank with confidence."]}, "run_times": {"this_calculation": ["r²SCAN single point with force-theorem magnetic anisotropy, stopped by an error, 2 runs (22 atoms, 100 k-points, spin-polarised): 1.9 to 3.4 min each on 16 vCPUs (AMD EPYC)."]}}